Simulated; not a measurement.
{"formula": "Sr2Ge", "space_group": "Pnma", "property": "vacancy", "of": {"defect": "Sr vacancy", "site": ["Sr", "4c", 0.018, 0.25, 0.1737], "charge": 0}, "method": {"name": "r²SCAN supercell, relaxed in a fixed cell", "program": "dft", "known_error": "In 25 pure metals the vacancy's energy was 0.3 eV from the measured one on average and up to 1.1 eV off, and five vacancies other than O's in compounds with a gap were 0.2 to 1.1 eV too low; no alloy or metallic compound was checked, and of magnetic compounds only two oxides, whose O vacancies were 0.3 and 0.9 eV too high."}, "notes": ["It is in a supercell of 72 atoms that repeats every 12.6 Å.", "In the compound the chemical potential of Sr is at most its element's, and wherever it is lower, the vacancy costs less by as much.", "This functional tends to spread holes that may really be localised, with a distortion and a deep level, and no starting structure was made to localise a single one.", "Only the neutral defect was calculated, though in a crystal with a gap a charged one may cost less.", "An element's sites are numbered in the order in which the structure lists them."], "values": {"formation_energy_with_its_atom_put_in_its_element_eV": 2.3, "the_same_with_no_atom_moved_eV": 3.17, "element_as": "fcc Sr (space group Fm-3m, ferromagnetic in r²SCAN, unlike the real metal; the moments lower that metal by about 8 meV per Sr atom)", "change_of_net_moment_muB": 0.0}, "structure": {"cell": {"a": 8.161, "b": 5.166, "c": 9.586}, "sites": [["Sr", "4c", 0.018, 0.25, 0.1737], ["Sr", "4c", 0.1502, 0.25, 0.5793], ["Ge", "4c", 0.2533, 0.25, 0.8994]], "relaxed_in": "r²SCAN", "starting_structure": "a measured one from the Crystallography Open Database"}, "ground_state": {"method": "r²SCAN", "program": "dft", "energy_above_hull_meV_per_atom": 0, "magnetic_order": "none"}, "notes_on_the_results": {"notes": ["Of the sites that DFT relaxed, the cheapest is Sr1.", "Relaxing moves the nearest atoms: 5 Ge by 0.02 to 0.23 Å outwards; 5 Sr by 0.31 to 1.22 Å inwards.", "The crystal's gap in r²SCAN is 0.67 eV, and the vacancy leaves 2.0 holes in the valence band or near it. Electrons or holes crowd the band of so small a cell, and an estimate of that, 0.10 eV, has been taken off the energy.", "A learned potential (PET-OMat) gave DFT its first guesses, and found no other low minimum by pushing the atoms around this vacancy. From the undistorted crystal, DFT reached the same energy. Also relaxed: Sr2 from its first guess, 0.05 eV higher (its largest move is Sr's 0.38 Å); Sr2 from the undistorted crystal, 0.07 eV higher (its largest move is Sr's 0.37 Å).", "The remaining notes are on the crystal's structure and ground state.", "At its size, the gap in r²SCAN is typically 20 to 40% too narrow, by our tests, and can be under half the real one."]}, "run_times": {"this_property": ["The learned potential PET-OMat, relaxations of a supercell with a vacancy (71 atoms, 2 defect positions): 58 s on 16 vCPUs (AMD EPYC).", "r²SCAN relaxation in a fixed cell, 7 runs (4 k-points): from 35 s (72 atoms, 5 steps) to 2.4 min (71 atoms, spin-polarised, 6 steps) on 16 vCPUs (AMD EPYC), summing to 8.8 min.", "r²SCAN single point, 13 runs (71 atoms): from 22 s (4 k-points) to 2.4 min (16 k-points, spin-polarised) on 16 vCPUs (AMD EPYC), summing to 18 min.", "r²SCAN single point, 2 runs (12 atoms): 9 s (24 k-points) and 17 s (96 k-points) on 4 vCPUs (AMD EPYC).", "Together these used 7.4 vCPU-hours.", "Its runs, timed or not, include those on the perfect crystal, but not any shared ones behind its element's energy."]}}